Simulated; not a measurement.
{"formula": "YbY2RhPd2Pb3", "space_group": "Amm2", "property": "relaxed structure and formation energy", "method": {"name": "r²SCAN", "program": "dft", "known_error": "On alloys and other crystals with few anions or none in our tests, it missed measured formation enthalpies by 0.05 eV per atom and volumes by 1.5% on average. Its competing phases and elements may have used any of our builds. Put on one zero, their energies agreed within 0.13 meV per atom in nine of ten, but about one magnetic run in fifty ended in another state."}, "notes": ["A learned potential took the relaxation's first steps, and DFT finished it. No distortion of lower symmetry was looked for, except any that an order of spins or orbitals brings, so the crystal may be unstable against one.", "The hull is built from a list of measured and predicted phases of these elements, in the same method. Most of those were relaxed by a learned potential and then loosely by DFT, which in a few left the potential's cell as it was.", "In our tests the cohesive energies of 22 transition metals missed by 0.4 eV per atom on average, and a compound carries its elements' errors in proportion.", "Without spin–orbit coupling, which lowers free atoms of Tl, Pb, Bi and Po, the cohesive energy is too high.", "The states at the Fermi level are averaged over about 0.1 eV.", "A label such as Pb1 counts that element's sites, in the structure's order.", "Our list of phases has no other structure of this formula, so none was compared.", "r²SCAN binds trivalent Yb too weakly, by about 0.6 eV for each Yb atom beyond its usual error, and divalent YbCl₂ by 0.4, in our tests against measurement. It also puts Yb's filled 4f levels too high, which narrows the gap of a compound of divalent Yb or closes it."], "caution": "Some of these results are doubtful; see the notes after them.", "values": {"formation_energy_eV_per_atom": -0.778, "energy_above_hull_meV_per_atom": 3, "cohesive_energy_eV_per_atom": 4.37, "band_gap_eV": 0.0, "states_at_fermi_level_per_eV_per_atom": 0.85, "unenhanced_sommerfeld_coefficient_mJ_per_K2_per_mol_of_atoms": 2.0, "density_g_per_cm3": 10.66, "volume_Å3_per_atom": 22.29, "magnetic_order": "antiferromagnetic", "kind_of_order_is_decided_in_this_method": false, "net_moment_μB_per_formula_unit": 0.0, "formation_energy_with_spin_orbit_eV_per_atom": -0.785, "band_gap_with_spin_orbit_eV": 0.0, "states_at_fermi_level_with_spin_orbit_per_eV_per_atom": 1.01, "dimensions_of_bonding": 3, "is_polar": true, "nearest_neighbours_Å": {"Rh–Pb": 2.81, "Pd–Pb": 2.89, "Y–Pd": 3.03, "Yb–Pd": 3.08}, "neighbours": {"Yb": "4 Pd at 3.08 Å, 1 Rh at 3.14 Å and 6 Pb (2 at 3.22 and 4 at 3.32 Å)", "Y": "4 Pd (2 at 3.03 and 2 at 3.04 Å), 1 Rh at 3.10 Å and 6 Pb (2 at 3.25, 2 at 3.34 and 2 at 3.35 Å)", "Rh": "6 Pb (2 at 2.81 and 4 at 2.82 Å), 2 Y at 3.10 Å and 1 Yb at 3.14 Å", "Pd": "3 Pb (1 at 2.89, 1 at 2.91 and 1 at 2.92 Å), 4 Y (2 at 3.03 and 2 at 3.04 Å) and 2 Yb at 3.08 Å", "Pb1": "2 Rh at 2.81 Å, 2 Pd at 2.91 Å, 2 Yb at 3.22 Å and 4 Y at 3.34 Å", "Pb2": "2 Rh at 2.82 Å, 2 Pd at 2.89 and 2.92 Å, 4 Y (2 at 3.25 and 2 at 3.35 Å) and 2 Yb at 3.32 Å"}, "shortest_distances_of_other_pairs_Å": {"Pb–Pb": 3.56, "Yb–Yb": 3.79, "Y–Y": 3.79, "Rh–Rh": 3.79, "Pd–Pd": 3.79}, "lowest_mixture_of_other_formulas": [{"formula": "Y3RhPd2Pb3", "space_group": "P-62m", "share_of_atoms": 0.667, "formation_energy_eV_per_atom": -0.812, "structure_is_from": "OQMD"}, {"formula": "Yb3RhPd2Pb3", "space_group": "P-62m", "share_of_atoms": 0.333, "formation_energy_eV_per_atom": -0.72, "structure_is_from": "OQMD"}], "energy_above_that_mixture_meV_per_atom": 3}, "structure": {"cell": {"a": 3.788, "b": 13.551, "c": 7.817}, "sites": [["Yb", "2a", 0, 0, 0], ["Y", "4d", 0, 0.1989, 0.4028], ["Rh", "2a", 0, 0, 0.5978], ["Pd", "4e", 0.5, 0.1692, 0.1041], ["Pb", "2b", 0.5, 0, 0.3332], ["Pb", "4e", 0.5, 0.1315, 0.7364]], "relaxed_in": "r²SCAN", "before_relaxation": {"source": "a calculated one from the Open Quantum Materials Database", "space_group": "Amm2", "cell": {"a": 3.786, "b": 13.66, "c": 7.874}, "sites": [["Yb", "2a", 0, 0, 0], ["Y", "4d", 0, 0.1993, 0.4004], ["Rh", "2a", 0, 0, 0.5955], ["Pd", "4e", 0.5, 0.1695, 0.1029], ["Pb", "2b", 0.5, 0, 0.3304], ["Pb", "4e", 0.5, 0.131, 0.7357]]}}, "notes_on_the_results": {"notes": ["The values with spin–orbit coupling rest on a further run, with no atom moved and the spins started along c. All the others leave it out. The coupling's change in the states at the Fermi level is only rough, above all near a band's edge, since its tetrahedra aren't corrected for the bands' curvature.", "The formation energy is relative to fcc Yb, hcp Y (ferromagnetic in r²SCAN, unlike the real metal; the moments lower that metal by about 40 meV per Y atom), fcc Rh, fcc Pd (ferromagnetic in r²SCAN, unlike the real metal; the moments lower that metal by about 10 meV per Pd atom) and fcc Pb.", "The magnetic order is undecided, since the lowest states are too close to rank with confidence. DFT often gives a metal weak moments that the real one lacks, so this one's may not be real.", "Spin–orbit coupling's change in the states at the Fermi level is so large that it may come from a sharp peak in the density of states, and is then unreliable.", "Spin–orbit coupling takes its largest spin moment from 0.29 to 0.18 μB."]}, "run_times": {"relaxation_and_ground_state": ["The learned potential PET-MAD, first guess at the structure, which DFT may not use (9 atoms): 12 s on 4 vCPUs (AMD EPYC).", "r²SCAN single point, 2 runs (9 atoms): 26 s (168 k-points, light settings) and 48 s (54 k-points, spin-polarised) on 4 vCPUs (Intel Xeon).", "r²SCAN single point, 4 runs (18 atoms, spin-polarised): from 42 s (96 k-points, light settings) to 2.1 min (320 k-points) on 16 vCPUs (Intel Xeon), summing to 5.1 min.", "r²SCAN relaxation, 3 runs (9 atoms, spin-polarised): from 6.0 min (180 k-points, 5 steps) to 13 min (640 k-points, 5 steps) on 16 vCPUs (Intel Xeon), summing to 30 min.", "r²SCAN single point, 4 runs (9 atoms, spin-polarised, light settings): from 4.8 min to 7.7 min (both of those: 192 k-points) on 4 vCPUs (Intel Xeon), summing to 22 min.", "r²SCAN single point, 6 runs (spin-polarised): from 98 s (9 atoms, 320 k-points, light settings) to 32 min (9 atoms, 640 k-points) on 16 vCPUs (Intel Xeon), summing to 54 min.", "r²SCAN relaxation (18 atoms, 320 k-points, spin-polarised, 4 steps): 3.7 min on 16 vCPUs (Intel Xeon).", "r²SCAN single point with band energies (18 atoms, 320 k-points, bands at 194 k-points, spin-polarised): 4.7 min on 16 vCPUs (Intel Xeon).", "r²SCAN single point with density of states (18 atoms, 60 k-points, 480-point k-mesh for the density of states, spin-polarised): 92 s on 16 vCPUs (Intel Xeon).", "r²SCAN+SOC single point with density of states (18 atoms, 60 k-points, 480-point k-mesh for the density of states): 5.5 min on 16 vCPUs (Intel Xeon).", "Together these used 29 vCPU-hours."]}}